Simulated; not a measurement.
{"series": "Selective deposition: a molecule's loss from a layer of CF₃COOH [trifluoroacetic acid] on bare W(110), by each co-reactant", "what_changes": "the co-reactant", "about": "These values are gathered from the members' own records, and the series may have further members that aren't given here. A pair of members is compared in the methods that have both. The methods disagree on it if two put it in opposite orders, each by more than any stated margin, and it's otherwise too close to tell if one is within that margin. Signs are counted likewise. A percentage is null where the mean size is within the margin. Agreement between methods doesn't show that they're right.", "quantities": [{"quantity": "the energy of the fastest reaction's top, from the reactants, in eV", "methods_and_checks": ["Each member is the first loss from one small, full layer, of a molecule from its better-held half (or of the nearest pairs, for a disulfide). A molecule's going back as it came is left out of the losses by heat. Which sorts were searched depends on what lies near those molecules, such as a proton of the face's, so a difference between members may be their packings' doing. A lower path, or another reaction altogether, may exist. Plane-wave PAW DFT on slabs in the DFT code. Learned potentials proposed the structures, r²SCAN+rVV10 converged them, and any other method is a single point on those. Energies have no zero-point terms. The fastest of the searched reactions is taken for each member, by transition-state theory at 250 °C and 10 Pa, so its sort can change along the series. No rate can exceed the gas's collisions with a site. A star marks what is bound to the surface, and an amorphous face is one small patch, whose sites may not be typical. A product can fall back until its by-product leaves, or until a further step uses it up, which is assumed to take a second. An H atom that splits off an arriving molecule on a metal is assumed not to return. This method's transition states missed our check against measurements: r²SCAN+rVV10 put 18 of 19, mostly of small molecules on silicon and metals, lower against the gas than experiments do, and was off by 0.38 eV on average (76% of their mean size, or 3.7 decades in a rate at 250 °C), and rev-vdW-DF2 by 0.30 eV (59%). A second check judged r²SCAN+rVV10's mean errors by pass marks that we fixed beforehand. Its measurements are mostly of small molecules, and its desorptions mostly of weakly bound ones, near 200 K. The 55 free-energy barriers to desorption from metals were 22% off, mostly too high, which passes, but is no better than guessing one value for all (rev-vdW-DF2 was 30% off, mostly too low, and misses). Without Au and Ag r²SCAN+rVV10's error is 32%, which would miss. The 31 on bare oxides and graphite were 18% off, which passes (rev-vdW-DF2 was 29% off, and misses). The 20 prefactors of desorption were 1.5 decades off, mostly too high, which only just passes, but is no better than guessing one value for all. The 16 free-energy barriers to a first reaction on metals were 26% off, mostly too low, which misses (rev-vdW-DF2 was 26% off, mostly too low, and misses). The 14 free-energy barriers to a layer's decomposition on metals were 51% off, mostly too high, which misses, and is no better than guessing one value for all (rev-vdW-DF2 was 50% off, and misses). The worst was four times too high, in a perfect layer that left its fragments no free site, and 3 more layers gave no value. The 10 chances that a precursor reacts at a collision were 4.2 decades off, too high in 8, which misses, and is no better than guessing one value for all (rev-vdW-DF2 was 4.0 decades off, too high in 8, and misses). About half of those references are our estimates from the dose that saturates a face, whereas the calculation is for its best site. The 12 chances that H₂ or CH₄ reacts at a collision with a metal were 1.6 decades off, too high in 12, which passes (rev-vdW-DF2 was 1.0 decades off, too high in 10, and passes). The 43 full layers' densities were 27% off, which misses. On metals the outcome was right for 42 of 43 molecules that react on heating, and 18 of 27 that leave whole, which misses. Another 5 of its slowest cases hadn't ended. No rate was checked for a precursor of Mo, Ru or Hf, on a native oxide, or for any precursor on a layer. These are calculated steps on ideal slabs, and no forecast of whether or where a film grows, even where the methods agree. A rule that we built on such steps called 22 of 50 published cases of selective deposition rightly (44%), where always saying “no selectivity” gets 25."], "members": [{"member": "H₂ [hydrogen]", "note": "C₂F₃O* + H₂ → C₂HF₃O + H*. In r²SCAN+rVV10 its products lie 1.91 eV above that top, which can matter more to its rate. Its cell is the wider one. The layer is crowded, in that its weakest molecule gains 0.9 eV less than a lone one in r²SCAN+rVV10. Any one molecule's loss can relieve that, so a fast loss may only thin the layer. ", "r²SCAN+rVV10": -0.1, "rev-vdW-DF2": 0.04, "optB88-vdW": 0.11}, {"member": "H₂O [water]", "note": "C₂F₃O* + H₂O → C₂HF₃O + OH*. In r²SCAN+rVV10 its products lie 0.99 eV above that top, which can matter more to its rate. Its cell is the wider one. The layer is crowded, in that its weakest molecule gains 0.9 eV less than a lone one in r²SCAN+rVV10. Any one molecule's loss can relieve that, so a fast loss may only thin the layer. ", "r²SCAN+rVV10": -0.12, "rev-vdW-DF2": 0.04, "optB88-vdW": 0.04}], "agreement": {"margin": 0.03, "all methods": {"on_each_member's_sign": {"agree": 0, "disagree": 2}, "on_each_pair's_order": {"agree": 0, "disagree": 0, "too_close_to_tell": 1}}, "rev-vdW-DF2 against r²SCAN+rVV10": {"on_each_member's_sign": {"agree": 0, "disagree": 2}, "on_each_pair's_order": {"agree": 0, "disagree": 0, "too_close_to_tell": 1}, "mean_difference": 0.15, "mean_absolute_difference_as_percent_of_the_mean_size": 136.4, "mean_absolute_difference_in_changes_between_members_as_percent_of_their_mean_size": null}, "optB88-vdW against r²SCAN+rVV10": {"on_each_member's_sign": {"agree": 0, "disagree": 2}, "on_each_pair's_order": {"agree": 0, "disagree": 0, "too_close_to_tell": 1}, "mean_difference": 0.185, "mean_absolute_difference_as_percent_of_the_mean_size": 168.2, "mean_absolute_difference_in_changes_between_members_as_percent_of_their_mean_size": null}}}, {"quantity": "the fastest reaction's barrier from the bound molecule, in eV", "methods_and_checks": ["Each member is the first loss from one small, full layer, of a molecule from its better-held half (or of the nearest pairs, for a disulfide). A molecule's going back as it came is left out of the losses by heat. Which sorts were searched depends on what lies near those molecules, such as a proton of the face's, so a difference between members may be their packings' doing. A lower path, or another reaction altogether, may exist. Plane-wave PAW DFT on slabs in the DFT code. Learned potentials proposed the structures, r²SCAN+rVV10 converged them, and any other method is a single point on those. Energies have no zero-point terms. The fastest of the searched reactions is taken for each member, by transition-state theory at 250 °C and 10 Pa, so its sort can change along the series. No rate can exceed the gas's collisions with a site. A star marks what is bound to the surface, and an amorphous face is one small patch, whose sites may not be typical. A product can fall back until its by-product leaves, or until a further step uses it up, which is assumed to take a second. An H atom that splits off an arriving molecule on a metal is assumed not to return. This method's transition states missed our check against measurements: r²SCAN+rVV10 put 18 of 19, mostly of small molecules on silicon and metals, lower against the gas than experiments do, and was off by 0.38 eV on average (76% of their mean size, or 3.7 decades in a rate at 250 °C), and rev-vdW-DF2 by 0.30 eV (59%). A second check judged r²SCAN+rVV10's mean errors by pass marks that we fixed beforehand. Its measurements are mostly of small molecules, and its desorptions mostly of weakly bound ones, near 200 K. The 55 free-energy barriers to desorption from metals were 22% off, mostly too high, which passes, but is no better than guessing one value for all (rev-vdW-DF2 was 30% off, mostly too low, and misses). Without Au and Ag r²SCAN+rVV10's error is 32%, which would miss. The 31 on bare oxides and graphite were 18% off, which passes (rev-vdW-DF2 was 29% off, and misses). The 20 prefactors of desorption were 1.5 decades off, mostly too high, which only just passes, but is no better than guessing one value for all. The 16 free-energy barriers to a first reaction on metals were 26% off, mostly too low, which misses (rev-vdW-DF2 was 26% off, mostly too low, and misses). The 14 free-energy barriers to a layer's decomposition on metals were 51% off, mostly too high, which misses, and is no better than guessing one value for all (rev-vdW-DF2 was 50% off, and misses). The worst was four times too high, in a perfect layer that left its fragments no free site, and 3 more layers gave no value. The 10 chances that a precursor reacts at a collision were 4.2 decades off, too high in 8, which misses, and is no better than guessing one value for all (rev-vdW-DF2 was 4.0 decades off, too high in 8, and misses). About half of those references are our estimates from the dose that saturates a face, whereas the calculation is for its best site. The 12 chances that H₂ or CH₄ reacts at a collision with a metal were 1.6 decades off, too high in 12, which passes (rev-vdW-DF2 was 1.0 decades off, too high in 10, and passes). The 43 full layers' densities were 27% off, which misses. On metals the outcome was right for 42 of 43 molecules that react on heating, and 18 of 27 that leave whole, which misses. Another 5 of its slowest cases hadn't ended. No rate was checked for a precursor of Mo, Ru or Hf, on a native oxide, or for any precursor on a layer. These are calculated steps on ideal slabs, and no forecast of whether or where a film grows, even where the methods agree. A rule that we built on such steps called 22 of 50 published cases of selective deposition rightly (44%), where always saying “no selectivity” gets 25."], "members": [{"member": "H₂ [hydrogen]", "note": "C₂F₃O* + H₂ → C₂HF₃O + H*. In r²SCAN+rVV10 its products lie 1.91 eV above that top, which can matter more to its rate. Its cell is the wider one. The layer is crowded, in that its weakest molecule gains 0.9 eV less than a lone one in r²SCAN+rVV10. Any one molecule's loss can relieve that, so a fast loss may only thin the layer. ", "r²SCAN+rVV10": 0.03, "rev-vdW-DF2": 0.06, "optB88-vdW": 0.09}, {"member": "H₂O [water]", "note": "C₂F₃O* + H₂O → C₂HF₃O + OH*. In r²SCAN+rVV10 its products lie 0.99 eV above that top, which can matter more to its rate. Its cell is the wider one. The layer is crowded, in that its weakest molecule gains 0.9 eV less than a lone one in r²SCAN+rVV10. Any one molecule's loss can relieve that, so a fast loss may only thin the layer. ", "r²SCAN+rVV10": 0.79, "rev-vdW-DF2": 0.82, "optB88-vdW": 0.87}], "agreement": {"margin": 0.03, "all methods": {"on_each_member's_sign": {"agree": 1, "disagree": 0, "too_close_to_tell": 1}, "on_each_pair's_order": {"agree": 1, "disagree": 0}}, "rev-vdW-DF2 against r²SCAN+rVV10": {"on_each_member's_sign": {"agree": 1, "disagree": 0, "too_close_to_tell": 1}, "on_each_pair's_order": {"agree": 1, "disagree": 0}, "mean_difference": 0.03, "mean_absolute_difference_as_percent_of_the_mean_size": 7.3, "mean_absolute_difference_in_changes_between_members_as_percent_of_their_mean_size": 0.0}, "optB88-vdW against r²SCAN+rVV10": {"on_each_member's_sign": {"agree": 1, "disagree": 0, "too_close_to_tell": 1}, "on_each_pair's_order": {"agree": 1, "disagree": 0}, "mean_difference": 0.07, "mean_absolute_difference_as_percent_of_the_mean_size": 17.1, "mean_absolute_difference_in_changes_between_members_as_percent_of_their_mean_size": 2.6}}}, {"quantity": "the fastest reaction's effective free-energy barrier G at 250 °C and 10 Pa, in eV, such that its rate for a site is (kT/h) exp(−G/kT)", "methods_and_checks": ["Each member is the first loss from one small, full layer, of a molecule from its better-held half (or of the nearest pairs, for a disulfide). A molecule's going back as it came is left out of the losses by heat. Which sorts were searched depends on what lies near those molecules, such as a proton of the face's, so a difference between members may be their packings' doing. A lower path, or another reaction altogether, may exist. Plane-wave PAW DFT on slabs in the DFT code. Learned potentials proposed the structures, r²SCAN+rVV10 converged them, and any other method is a single point on those. Energies have no zero-point terms. The fastest of the searched reactions is taken for each member, by transition-state theory at 250 °C and 10 Pa, so its sort can change along the series. No rate can exceed the gas's collisions with a site. A star marks what is bound to the surface, and an amorphous face is one small patch, whose sites may not be typical. A product can fall back until its by-product leaves, or until a further step uses it up, which is assumed to take a second. An H atom that splits off an arriving molecule on a metal is assumed not to return. This method's transition states missed our check against measurements: r²SCAN+rVV10 put 18 of 19, mostly of small molecules on silicon and metals, lower against the gas than experiments do, and was off by 0.38 eV on average (76% of their mean size, or 3.7 decades in a rate at 250 °C), and rev-vdW-DF2 by 0.30 eV (59%). A second check judged r²SCAN+rVV10's mean errors by pass marks that we fixed beforehand. Its measurements are mostly of small molecules, and its desorptions mostly of weakly bound ones, near 200 K. The 55 free-energy barriers to desorption from metals were 22% off, mostly too high, which passes, but is no better than guessing one value for all (rev-vdW-DF2 was 30% off, mostly too low, and misses). Without Au and Ag r²SCAN+rVV10's error is 32%, which would miss. The 31 on bare oxides and graphite were 18% off, which passes (rev-vdW-DF2 was 29% off, and misses). The 20 prefactors of desorption were 1.5 decades off, mostly too high, which only just passes, but is no better than guessing one value for all. The 16 free-energy barriers to a first reaction on metals were 26% off, mostly too low, which misses (rev-vdW-DF2 was 26% off, mostly too low, and misses). The 14 free-energy barriers to a layer's decomposition on metals were 51% off, mostly too high, which misses, and is no better than guessing one value for all (rev-vdW-DF2 was 50% off, and misses). The worst was four times too high, in a perfect layer that left its fragments no free site, and 3 more layers gave no value. The 10 chances that a precursor reacts at a collision were 4.2 decades off, too high in 8, which misses, and is no better than guessing one value for all (rev-vdW-DF2 was 4.0 decades off, too high in 8, and misses). About half of those references are our estimates from the dose that saturates a face, whereas the calculation is for its best site. The 12 chances that H₂ or CH₄ reacts at a collision with a metal were 1.6 decades off, too high in 12, which passes (rev-vdW-DF2 was 1.0 decades off, too high in 10, and passes). The 43 full layers' densities were 27% off, which misses. On metals the outcome was right for 42 of 43 molecules that react on heating, and 18 of 27 that leave whole, which misses. Another 5 of its slowest cases hadn't ended. No rate was checked for a precursor of Mo, Ru or Hf, on a native oxide, or for any precursor on a layer. These are calculated steps on ideal slabs, and no forecast of whether or where a film grows, even where the methods agree. A rule that we built on such steps called 22 of 50 published cases of selective deposition rightly (44%), where always saying “no selectivity” gets 25."], "members": [{"member": "H₂ [hydrogen]", "note": "C₂F₃O* + H₂ → C₂HF₃O + H*. In r²SCAN+rVV10 its products lie 1.91 eV above that top, which can matter more to its rate. In r²SCAN+rVV10 that rate is 10^-11.5 s⁻¹. Its cell is the wider one. The layer is crowded, in that its weakest molecule gains 0.9 eV less than a lone one in r²SCAN+rVV10. Any one molecule's loss can relieve that, so a fast loss may only thin the layer. ", "r²SCAN+rVV10": 2.55, "rev-vdW-DF2": 2.17, "optB88-vdW": 2.23}, {"member": "H₂O [water]", "note": "C₂F₃O* + H₂O → C₂HF₃O + OH*. In r²SCAN+rVV10 its products lie 0.99 eV above that top, which can matter more to its rate. In r²SCAN+rVV10 that rate is 10^-1.8 s⁻¹. Its cell is the wider one. The layer is crowded, in that its weakest molecule gains 0.9 eV less than a lone one in r²SCAN+rVV10. Any one molecule's loss can relieve that, so a fast loss may only thin the layer. ", "r²SCAN+rVV10": 1.54, "rev-vdW-DF2": 1.37, "optB88-vdW": 1.37}], "agreement": {"margin": 0.05, "all methods": {"on_each_member's_sign": {"agree": 2, "disagree": 0}, "on_each_pair's_order": {"agree": 1, "disagree": 0}}, "rev-vdW-DF2 against r²SCAN+rVV10": {"on_each_member's_sign": {"agree": 2, "disagree": 0}, "on_each_pair's_order": {"agree": 1, "disagree": 0}, "mean_difference": -0.275, "mean_absolute_difference_as_percent_of_the_mean_size": 13.4, "mean_absolute_difference_in_changes_between_members_as_percent_of_their_mean_size": 20.8}, "optB88-vdW against r²SCAN+rVV10": {"on_each_member's_sign": {"agree": 2, "disagree": 0}, "on_each_pair's_order": {"agree": 1, "disagree": 0}, "mean_difference": -0.245, "mean_absolute_difference_as_percent_of_the_mean_size": 12.0, "mean_absolute_difference_in_changes_between_members_as_percent_of_their_mean_size": 14.9}}}]}